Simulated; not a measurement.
{"formula": "NaAl11O17", "space_group": "P6_3/mmc", "property": "relaxed structure and ground state", "method": {"name": "optB88-vdW", "program": "VASP 6.6.1", "in_general": "The crystal is relaxed with density functional theory in VASP, a plane-wave PAW code, using optB88-vdW, a nonlocal van der Waals functional, with spin. DFT starts from a learned potential's guess (PET-MAD or PET-OMat) where that lies near the starting structure, and from the starting structure too where the guess goes far. A few collinear magnetic orders are tried wherever a moment survives, and the relaxation keeps the starting symmetry unless such an order lowers it. All this is at 0 K, for perfectly ordered crystals, without zero-point energy, spin–orbit coupling or a Hubbard U. VASP gives the energies, forces and stresses, and our own optimiser moves the atoms and the cell, with the stress corrected for the finite cutoff.", "caveats": ["Real β-alumina has extra Na and O, disordered in its conducting planes. This is the ideal NaAl₁₁O₁₇."]}, "structure": {"cell": {"a": 5.636, "c": 22.716}, "sites": [["Na", "2c", "1/3", "2/3", 0.25], ["Al", "2a", 0, 0, 0], ["Al", "4f", "1/3", "2/3", 0.5247], ["Al", "4f", "1/3", "2/3", 0.6755], ["Al", "12k", 0.1675, 0.335, 0.107], ["O", "2d", "1/3", "2/3", 0.75], ["O", "4e", 0, 0, 0.1417], ["O", "4f", "1/3", "2/3", 0.0555], ["O", "12k", 0.1571, 0.3142, 0.5499], ["O", "12k", 0.4967, 0.9934, 0.1461]], "relaxed_in": "optB88-vdW", "starting_structure": "a calculated one from the Materials Project", "before_relaxation": {"space_group": "P6_3/mmc", "cell": {"a": 5.591, "c": 22.546}, "sites": [["Na", "2c", "1/3", "2/3", 0.25], ["Al", "2a", 0, 0, 0], ["Al", "4f", "1/3", "2/3", 0.525], ["Al", "4f", "1/3", "2/3", 0.6754], ["Al", "12k", 0.1675, 0.335, 0.1068], ["O", "2d", "1/3", "2/3", 0.75], ["O", "4e", 0, 0, 0.1415], ["O", "4f", "1/3", "2/3", 0.0554], ["O", "12k", 0.1571, 0.3142, 0.5499], ["O", "12k", 0.4968, 0.9936, 0.1459]]}}, "values": {"volume_Å3_per_atom": 10.78, "density_g_per_cm3": 3.14, "formation_energy_eV_per_atom": -3.252, "band_gap_eV": 4.58, "least_direct_gap_eV": 4.58, "magnetic_order": "none"}, "notes_on_the_results": {"notes": ["Relaxed NaAl₁₁O₁₇: space group P6_3/mmc, 58 atoms in the primitive cell, 10.78 Å³ per atom, 3.14 g/cm³", "Neighbours: Na has 9 O (6 at 2.85 and 3 at 3.25 Å). Al1 and Al4 have 6 O at 1.81 to 2.05 Å [AlO₆ octahedron, uneven bonds, angles 81 to 101°]. Al2 has 4 O (3 at 1.81 and 1 at 1.82 Å) [AlO₄ tetrahedron]. Al3 has 4 O (1 at 1.69 and 3 at 1.79 Å) [AlO₄ tetrahedron]. O1 has 2 Al at 1.69 Å (180° apart) and 3 Na at 3.25 Å. O2 has 3 Al at 1.81 Å. O3 and O4 have 4 Al at 1.81 to 2.05 Å. O5 has 3 Al (1 at 1.79 and 2 at 1.84 Å) and 1 Na at 2.85 Å. The shortest Al–Al distance is 2.80 Å and Na–Al 3.63 Å.", "Formation energy: −3.252 eV per atom, from bcc Na (space group Im-3m), fcc Al (space group Fm-3m) and O₂ molecules.", "Magnetism: no moments survive from a start with parallel spins.", "Band gap (optB88-vdW): 4.58 eV, direct, at Γ."]}, "run_times": {"this_calculation": ["The learned potential PET-MAD, first guess at the structure, which DFT may not use (58 atoms): 25 s on 4 vCPUs (AMD EPYC).", "VASP, optB88-vdW single point (58 atoms, 16 k-points, spin-polarised, light settings): 2.2 min on 32 vCPUs (AMD EPYC).", "The learned potential PET-OMat, finite-difference Hessian to precondition DFT's relaxation, 2 runs (58 atoms): 15 to 20 s each on 4 vCPUs (AMD EPYC).", "VASP, optB88-vdW relaxation, 2 runs (58 atoms): 4.4 min (16 k-points, 3 steps) and 9.0 min (54 k-points, 4 steps) on 32 vCPUs (AMD EPYC).", "VASP, optB88-vdW single point with band energies (58 atoms, 16 k-points, bands at 31 k-points): 7.8 min on 32 vCPUs (AMD EPYC).", "Together these used 13 vCPU-hours."]}}